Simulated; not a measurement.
{"formula": "CuRe2O8", "space_group": "P-1", "property": "one free layer's structure and bands, and the energy to peel it off the crystal", "method": {"name": "r²SCAN+rVV10, with HSE06 for the gap that is marked so", "program": "dft", "known_error": "Layers with moments or a Hubbard U are all but untested against measurement, and in our tests of r²SCAN+rVV10 on others its exfoliation energies lay within the wide scatter of measurements for three crystals and 35% under the one measurement for a fourth, the gaps of 11 monolayers were on average a fifth narrower than tunnelling spectra give on a substrate (which itself narrows them), and the ionisation energies of three dichalcogenides were within 0.15 eV of the usual values on a substrate, so that with the narrow gaps their affinities came out 0.4 to 0.6 eV too large, while wide-gap BN's ionisation energy was 1.5 eV too small. Those tests were all without HSE06."}, "notes": ["Here k is in the reciprocal vectors of the layer's cell.", "The layer's other figures leave out spin–orbit coupling.", "The free layer keeps the order of spins that it has within the crystal, and no other was tried.", "The shortest contact between the crystal's layers is O–O.", "The layer was relaxed with about 14 Å of vacuum between its images, keeping its symmetry, and wasn't tested for distortions or unstable vibrations. Its cell is converged to about 0.3% by its stress, with any steps made between relaxations in fixed cells.", "The space group and the ground state are the bulk crystal's, as are the sizes of the errors in the later notes, though their warnings about the method hold for the layer too.", "The remaining notes are on the crystal's structure and ground state.", "Without a U, the gap in r²SCAN+rVV10 of a compound with moments on an open d shell can be several times too narrow.", "r²SCAN+rVV10 can choose the wrong magnetic order, or give one to a crystal that really has none."], "caution": "Some of these results are doubtful; see the notes after them.", "structure": {"free_layer": {"layer_group_in_its_standard_setting": "p-1", "cell": {"a": 5.092, "b": 5.13, "gamma": 116.93}, "columns": ["element", "x", "y", "height_Å", "moment_within_its_sphere_μB"], "atoms": [["Cu", 0.0, 0.0, 0.0, 0.71], ["Re", 0.6419, 0.3066, -1.775, 0.01], ["Re", 0.3581, 0.6934, 1.775, 0.01], ["O", 0.6478, 0.2836, -3.461, 0.0], ["O", 0.6647, 0.6416, -1.345, 0.02], ["O", 0.313, 0.0238, -1.17, 0.06], ["O", 0.9491, 0.2814, -1.115, 0.04], ["O", 0.0509, 0.7186, 1.115, 0.04], ["O", 0.687, 0.9762, 1.17, 0.06], ["O", 0.3353, 0.3584, 1.345, 0.02], ["O", 0.3522, 0.7164, 3.461, 0.0]], "relaxed_in": "r²SCAN+rVV10"}, "bulk_crystal": {"cell": {"a": 5.15, "b": 5.206, "c": 6.944, "alpha": 91.59, "beta": 92.23, "gamma": 116.89}, "sites": [["Cu", "1a", 0, 0, 0], ["Re", "2i", 0.3341, 0.6723, 0.744], ["O", "2i", 0.0458, 0.7186, 0.8368], ["O", "2i", 0.3032, 0.3443, 0.8105], ["O", "2i", 0.3161, 0.676, 0.4989], ["O", "2i", 0.3325, 0.0504, 0.165]], "relaxed_in": "r²SCAN+rVV10", "starting_structure": "a calculated one, made by putting other elements into a structure from the Materials Project or the Crystallography Open Database and relaxing it with the learned potential PET-OMat"}}, "values": {"exfoliation_energy_meV_per_Å2": 21.1, "exfoliation_energy_meV_per_atom": 46, "layer_band_gap_eV": 1.17, "layer_gap_is_direct": null, "layer_least_direct_gap_within_one_spin_eV": 1.19, "layer_least_direct_gap_at": "k = (0, 0.5)", "layer_band_gap_hse06_eV": 3.78, "layer_band_gap_with_spin_orbit_eV": 1.16, "layer_ionisation_energy_eV": 8.05, "layer_electron_affinity_eV": 6.88, "layer_magnetic_order": "ferromagnetic", "layer_net_moment_μB_per_formula_unit": 1.0, "layer_thickness_between_outermost_nuclei_Å": 6.92, "layer_strain_when_freed_percent": {"least": -1.5, "greatest": -1.1}, "layer_spacing_in_the_crystal_Å": 6.93, "shortest_contact_between_layers_Å": 2.93}, "ground_state": {"method": "r²SCAN+rVV10", "program": "dft", "energy_above_hull_meV_per_atom": 0, "magnetic_order": "ferromagnetic", "kind_of_order_is_decided_in_this_method": false}, "notes_on_the_results": {"notes": ["The layer's gap comes out indirect, with its valence top at k = (0, 0.5) and its conduction bottom at a point near k = (0.13, 0.19), but by under 0.1 eV, too little for the method to settle.", "In HSE06, by the DFT code, at the same positions and without spin–orbit coupling, the layer's gap is 3.78 eV. The crystal's gap in HSE06 is 3.70 eV.", "In the DFT code's r²SCAN+rVV10, the layer's gap is 1.16 eV with spin–orbit coupling and 1.17 eV without. The run with the coupling was started with the spins along the layer's normal.", "The remaining notes are on the crystal's structure and ground state.", "The crystal's relaxation began in space group P-3 with 11 atoms in the primitive cell, and didn't keep that symmetry.", "The magnetic order is undecided, since the lowest states are too close to rank with confidence."]}, "run_times": {"this_property": ["r²SCAN+rVV10 single point, 8 runs (11 atoms, spin-polarised): from 5 s (25 k-points, cell with vacuum) to 9 s (100 k-points) on 16 vCPUs (AMD EPYC), summing to 58 s.", "r²SCAN+rVV10 relaxation in a fixed cell, 5 runs (11 atoms, 25 k-points, spin-polarised, cell with vacuum): from 12 s to 17 s (both of those: 6 steps) on 16 vCPUs, summing to 68 s.", "r²SCAN+rVV10 single point with band energies, 5 runs (11 atoms, spin-polarised, cell with vacuum): from 10 s (16 k-points, bands at 18 k-points) to 19 s (25 k-points, bands at 85 k-points) on 16 vCPUs (AMD EPYC), summing to 76 s.", "HSE06 single point with band energies, 2 runs (11 atoms, bands at 2 k-points, spin-polarised): 15 s (48 k-points) and 28 s (16 k-points, cell with vacuum) on 16 vCPUs (AMD EPYC).", "r²SCAN+rVV10+SOC single point with band energies (11 atoms, 16 k-points, bands at 18 k-points, cell with vacuum): 22 s on 16 vCPUs (AMD EPYC).", "Together these used 71 vCPU-minutes."]}}